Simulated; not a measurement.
{"formula": "Ba2LaUO6", "space_group": "R-3", "property": "refractive index and optical absorption", "method": {"name": "r²SCAN+U by independent particles, moved to HSE06's gap, without excitons, local fields, phonons or spin–orbit coupling", "program": "dft", "known_error": "We have no test on magnets, and in our tests on 54 other crystals with direct gaps over 1.2 eV, it missed the refractive index measured below the gap by 3% on average."}, "notes": ["Spin–orbit coupling, which is left out, splits a partly filled f shell, and may change the gap and this spectrum markedly.", "The onsets share the error of HSE06's gap. We have no test on such magnets, and in our tests on four magnetic dioxides of actinides HSE06 missed the measured gap by 0.3 eV on average.", "The remaining notes are on the crystal's structure and ground state.", "The ground state's moments on uranium are the spins alone, without the orbital moments that spin–orbit coupling brings. The real moments on uranium, and their order, may be quite different, or they may vanish.", "In our tests on UO₂, CeO₂ and CeF₃, the gap in r²SCAN+U was about 1 to 3 eV too narrow (against the measured gaps in Chen and Kaltsoyannis, J. Phys. Chem. C 126, 11426, 2022; Lukens et al., Chemical Science, 2023; and Itoh et al., Journal of Luminescence, 2009).", "With spin–orbit coupling a gap in r²SCAN+U is usually too narrow, so it needn't be nearer the real one than the gap without.", "r²SCAN+U can choose the wrong magnetic order, or give one to a crystal that really has none."], "caution": "The crystal's structure or ground state is in some doubt; see the notes after the results.", "structure": {"cell": {"a": 6.343, "c": 15.211}, "sites": [["Ba", "6c", 0, 0, 0.2537], ["La", "3a", 0, 0, 0], ["U", "3b", 0, 0, 0.5], ["O", "18f", 0.0232, 0.4323, 0.2478]], "relaxed_in": "r²SCAN+U (U = 1 eV on uranium)", "starting_structure": "a guess, made by putting other elements into another crystal's structure, and relaxing or resizing it with learned potentials"}, "values": {"refractive_index_at_long_wavelengths": 1.98, "electronic_permittivity": 3.94, "refractive_index_at_589_nm": 2.02, "refractive_index_at_589_nm_by_polarisation": {"across c": 2.03, "along c": 2.0}, "birefringence_at_long_wavelengths": 0.03, "birefringence_at_589_nm": 0.032, "abbe_number": 37, "onset_of_direct_absorption_at_1_per_μm_eV": 5.43, "onset_above_band_gap_eV": 1.48, "onset_of_direct_absorption_at_10_per_μm_eV": 5.71, "direct_absorption_at_589_nm_per_μm": 0, "efficiency_of_an_ideal_solar_cell_0.5_μm_thick_by_direct_absorption_percent": 0.0}, "ground_state": {"method": "r²SCAN+U", "program": "dft", "energy_above_hull_meV_per_atom": 0, "magnetic_order": "antiferromagnetic", "kind_of_order_is_decided_in_this_method": false}, "notes_on_the_results": {"notes": ["Every transition is moved up by 1.18 eV, which makes the least direct gap 3.95 eV, as in HSE06. That is also its band gap.", "The transition across r²SCAN+U's least direct gap is forbidden or nearly so: its Kane energy 2|p|²/m is under 0.01 eV. The first transition at that point whose mean Kane energy is 1 eV or more lies 2.01 eV higher.", "Direct absorption that is under 1 per μm, but can still matter in a thick piece, begins at the least direct gap of 3.95 eV.", "Some polarisation reaches 1 per μm at 5.33 eV, and at 5.46 eV all of them do, a spread of 0.13 eV. By axis, it is first reached at 5.46 eV across c and 5.33 eV along c.", "Up to 11 eV, the mean ε₂, smoothed by 0.1 eV, has peaks of 3.6 at 6.2 eV and 8.0 at 8.2 eV.", "In a magnet one shift for all transitions is crude, and those within an ion's own shell, which colour many such crystals, are missing. With uranium, spin–orbit coupling could lower the edge by anything from almost nothing to about 1.2 eV, and no value from this spectrum is corrected for that. If p, d or f levels of uranium form a band edge, spin–orbit coupling mixes them, which can brighten a weak or forbidden transition, though not one that parity forbids, and can shrink the spread between polarisations. r²SCAN+U misplaces the f levels of La and uranium, so the transitions from or to them are unreliable.", "The remaining notes are on the crystal's structure and ground state.", "The magnetic order is undecided, since the lowest states are too close to rank with confidence.", "The gap depends on the order: in r²SCAN+U and on the same k-points, another state, with a net moment of 1.0 μB per formula unit, has a gap that is 0.08 eV narrower."]}, "run_times": {"this_property": ["HSE06 single point with band energies, 2 runs (20 atoms, 25 k-points, bands at 4 k-points, spin-polarised): 2.6 to 6.1 min each on 16 vCPUs.", "PBEsol+U single point, 2 runs (20 atoms, 16 k-points, spin-polarised): 19 to 23 s each on 4 vCPUs (Intel Xeon).", "PBEsol+U search for the lowest filling of the orbitals (20 atoms, 16 k-points, spin-polarised, light settings): 51 s on 4 vCPUs (Intel Xeon).", "r²SCAN+U single point with independent-particle optics, 2 runs (20 atoms, 108 k-points, spin-polarised): 42 s (1 k-point for the optics, 103 empty bands) and 16 min (139 empty bands, k·p interpolation between the k-points) on 16 vCPUs.", "Together these used 7.0 vCPU-hours."]}}